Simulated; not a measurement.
{"formula": "Fe3Ga", "space_group": "Pm-3m", "property": "magnetocrystalline anisotropy and orbital moments", "method": {"name": "r²SCAN with spin–orbit coupling, by second variation with a local stand-in for r²SCAN's exchange–correlation kernel in the spins' response", "program": "dft", "known_error": "We haven't tested its orbital moments against measurements."}, "notes": ["Orbital moments are means over a site's atoms, within atomic spheres, in second variation, and positive where parallel to the atom's spin.", "The finest k-mesh has 686 points, with 40 empty bands and a smearing of 0.1 eV.", "The remaining notes are on the crystal's structure and ground state.", "r²SCAN can give a metal moments that are too large, or that the real one lacks, and can choose the wrong order."], "caution": "The crystal's structure or ground state is in some doubt; see the notes after the results.", "structure": {"cell": {"a": 3.642}, "sites": [["Fe", "3c", 0, 0.5, 0.5], ["Ga", "1a", 0, 0, 0]], "relaxed_in": "r²SCAN", "starting_structure": "a measured one from the Crystallography Open Database"}, "values": {"anisotropy_constant_MJ_per_m3": null, "spin_magnetisation_T": 1.75, "orbital_moments_μB": {"spins along a": {"Fe": 0.045}}}, "ground_state": {"method": "r²SCAN", "program": "dft", "energy_above_hull_meV_per_atom": 0, "magnetic_order": "ferromagnetic"}, "notes_on_the_results": {"notes": ["Spin–orbit coupling is added to the collinear state by second variation. In r²SCAN the spin moments within atomic spheres are Fe 2.59, Ga −0.17 μB.", "The crystal and its order are cubic, so to second order in the coupling no direction is favoured. The fourth-order constant that is left isn't calculated. In a metal it is usually some hundredths of a MJ/m³, but can be much more where an atom has a large orbital moment.", "The remaining notes are on the crystal's structure and ground state.", "Only estimates put some other structures of this formula higher, so one may still be lower. They rest partly on a stored DFT result in the DFT code's r²SCAN, and partly on a structure that a learned potential relaxed, and DFT didn't."]}, "run_times": {"this_property": ["r²SCAN single point with force-theorem magnetic anisotropy (4 atoms, 686 k-points, spin-polarised): 16 s on 4 vCPUs (Intel Xeon)."]}}